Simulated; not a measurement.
{"formula": "SrZnF4", "space_group": "I4_1/a", "property": "point defect", "of": {"defect": "Zn on Sr's site"}, "method": {"name": "r²SCAN supercell at one k-point, searched from several starting structures in PBEsol, corrected for its size, and set against HSE06's band edges", "program": "VASP 6.6.1, with our DFT code for the band edges and the permittivity, and pydefect 0.10.1 for the correction"}, "notes": ["Charges from +2 to −2 were calculated, in a supercell of 60 atoms whose images lie 10.4 Å apart. There, at one mean-value k-point, away from Γ, VASP relaxed 19 defect structures with PBEsol, and then, with r²SCAN, the best at each charge that the defect held. A relaxation stops, often at its first step in the second functional, once it is predicted to gain under 4 meV more in the first or 8 meV in the second, and that gain is counted. One that runs out of steps may have up to 50 meV left. The size correction (after Kumagai and Oba) uses a static permittivity of 8.0 to 11.6 by axis.", "F₂ is taken as no richer than at 1000 K and 1 bar, and all else is at 0 K.", "An electron that might trap itself beside it wasn't sought. This Zn has no valence electron left to give once the defect's charge is 0, so at +2 the further holes are on the host's atoms. Only the nearest neighbours are listed, so longer bonds may be left out. HSE06 often makes so wide a gap too narrow, by a few tenths of an eV or, in the widest, by over 2 eV, so levels may lie further from one edge or both than is given, and one just inside the true gap may be missed. The edges' error also passes into the formation energies of charged states, and of those with a shallow or localised carrier.", "The remaining notes are on the crystal's structure and ground state.", "The gap of a halide in r²SCAN is typically 25 to 35% too narrow, by our tests."], "caution": "Some of these results are doubtful; see the notes after them.", "values": {"host_band_gap_eV": 7.6, "stable_charges": [0], "further_charges_may_be_stable": true, "transition_levels": [], "formation_energy_with_fermi_level_at_valence_band_top_eV": {"0": 1.13}, "formation_energy_with_fermi_level_in_mid_gap_eV": 1.13, "growth_for_these_energies": {"favours_the_defect": "most", "chemical_potentials_from_elements_at_0_K_eV": {"Zn": 0.0, "Sr": -4.95}, "in_equilibrium_with": ["the phases into which the crystal would decompose, in its place", "solid SrF₂ from the Materials Project", "solid ZnF₂ from the Materials Project"]}}, "structure": {"origin_choice": 2, "cell": {"a": 5.445, "c": 11.635}, "sites": [["Sr", "4a", 0, 0.25, 0.125], ["Zn", "4b", 0, 0.25, 0.625], ["F", "16f", 0.1638, -0.0036, 0.7103]], "relaxed_in": "r²SCAN", "starting_structure": "a measured one from the Crystallography Open Database"}, "ground_state": {"method": "r²SCAN", "program": "our DFT code", "energy_above_hull_meV_per_atom": 17, "magnetic_order": "none"}, "notes_on_the_results": {"notes": ["Aligned by the mean electrostatic potential, HSE06's valence-band top lies 1.23 eV below r²SCAN's, and its conduction-band bottom 0.48 eV above r²SCAN's, whose gap is 5.89 eV with the supercell's settings. Unless it is said below, a deep level stays put while those edges move, so its depth changes by that edge's shift.", "At a charge of 0, it has 8 F at 2.16 to 2.38 Å, where Sr had 8 F at 2.48 to 2.50 Å. At a charge of +1, with one unpaired electron and 93% of the atoms' spin on two F, it has 6 F at 1.99 to 2.12 Å, where Sr had 8 F at 2.48 to 2.50 Å (of which 2 F are now 3.12 to 3.22 Å away), and lies 0.5 Å off the site, and one F atom has moved 1.2 Å towards the defect's site. At a charge of +2, it has 5 F at 1.99 to 2.08 Å, where Sr had 8 F at 2.48 to 2.50 Å (of which 3 F are now 2.82 to 2.88 Å away), and lies 0.7 Å off the site, and one F atom has moved 1.1 Å off its site, and two F have formed a bond of 1.42 Å. At a charge of −2, it has 8 F at 2.80 to 2.90 Å, where Sr had 8 F at 2.48 to 2.50 Å.", "These energies put the crystal 17 meV per atom above its competing phases of other formulas, which is within the functional's error, so it is taken as level with them, which narrows the chemical potentials' range or fixes them.", "The following capture's numbers are only for information, and aren't settled, since the energy of one of its two charges isn't. At a charge of −2 the defect can capture a hole from the valence-band top, which frees 6.02 eV. The atoms then move, by 7.8 amu^½ Å in mass-weighted distance, and give 1.89 eV to phonons, so the emission peaks at 4.13 eV. Of that relaxation, 0.64 eV is the correction for the cell's size, mostly for the ions' polarisation beyond it. The motion and its forces are only those within the cell. By the forces that set off that motion, the phonons' mean energy is 27 meV, and so the Huang–Rhys factor is 70. That makes the band 0.53 eV wide at half its height in the cold, and 0.77 eV at 300 K. The two states' parabolas cross 2.3 eV up, which is the classical barrier to capture without light. Any error in HSE06's gap passes into these energies. This capture is at the level (−1/−2), 6.02 eV above the valence-band top and 1.58 eV below the conduction-band bottom. That isn't among the levels above, since the state at a charge of −1 misses being stable by 0.37 eV where it comes nearest. In that state, with one unpaired electron and 65% of the atoms' spin on one Zn, it has 4 F at 2.17 to 2.36 Å, where Sr had 8 F at 2.48 to 2.50 Å (of which 4 F are now 2.81 to 3.04 Å away), and lies 0.4 Å off the site.", "At a charge of +1, but for the move of the valence-band top to HSE06's, holes are bound hardly more deeply than in the perfect crystal, if at all, and may lie on the host. So that charge isn't counted. At a charge of −2, but for the move of the conduction-band bottom to HSE06's, electrons are bound hardly more deeply than in the perfect crystal, if at all, and may lie on the host. So that charge isn't counted. Whether a charge more positive than 0 is stable isn't known, since that turns on an energy that this method can't give. Whether a charge more negative than 0 is stable isn't known, since that turns on an energy that this method can't give.", "These numbers aren't settled, and are only for information. With the Fermi level at the valence-band top, the formation energy came out at 0.02 eV at a charge of +2, 0.20 eV at +1, 7.89 eV at −1 and 13.91 eV at −2. Counted from the valence-band top, the runs put the level (+2/+1) at 0.19 eV, the level (+1/0) at 0.93 eV and the level (0/−2) at 6.39 eV.", "Another form of this crystal is 2 meV per atom lower, so this one may be unstable to a distortion that this supercell can't hold."], "on_the_method": {"known_error": "This sort of defect wasn't checked systematically, but donors' levels deeper than 0.1 eV were 0.4 eV from measured ones on average, and anion vacancies' 0.6 eV; formation energies were 0.5 eV off for Schottky and Frenkel pairs, nearly all in halides, and a like calculation of neutral oxygen vacancies was 0.8 eV off."}}, "run_times": {"this_property": ["Our DFT code, r²SCAN single point (12 atoms, 75 k-points): 8 s on 4 vCPUs (AMD EPYC).", "Our DFT code, HSE06 single point with band energies (12 atoms, 32 k-points, bands at 1 k-point): 25 s on 16 vCPUs (AMD EPYC).", "Our DFT code, r²SCAN single point with band energies (12 atoms, 128 k-points, bands at 4 k-points): 9 s on 4 vCPUs (AMD EPYC).", "Our DFT code, r²SCAN DFPT Γ-point phonons, permittivity and Born charges with their ground state (12 atoms, 75 k-points, further k-points of its own for the field's response): 16 s on 16 vCPUs (AMD EPYC).", "pydefect, finite-size charge corrections, 21 runs: 2 to 4 s each on 4 vCPUs (AMD EPYC), summing to 54 s.", "Its runs, timed or not, include those on the perfect crystal, and any on an element, but not those behind its hull of competing phases."]}}